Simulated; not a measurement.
{"formula": "K3La2PuS6", "space_group": "C2/m", "property": "electric field gradients and quadrupole couplings", "method": {"name": "r²SCAN+rVV10", "program": "dft", "known_error": "In our tests on 74 crystals, none a known magnet or with a U, 83 quadrupole couplings lay typically 10% from the measured ones, but small ones can be far off, and in four salts with nearly degenerate d orbitals Fe's Mössbauer splittings were mostly 1.6 to 3 times too large."}, "notes": ["The gradients are for atoms at rest. Vzz is the tensor's principal value of largest size. A coupling is the size of eQVzz/h, for the isotope's tabulated quadrupole moment Q (Stone, IAEA, INDC(NDS)-0833, 2021). A site's number counts its element's sites in the structure's order.", "Spin–orbit coupling is left out, which can move the gradients at and beside Pu. In our tests it moved some heavy elements' by next to nothing, and Bi's in Bi₂Se₃ by over half.", "The gradients are those of the magnetic state, whose order, uneven filling of the orbitals or slight distortion can give a site a gradient or an asymmetry that the structure's symmetry forbids. Where it makes a site's atoms differ, the largest is given. An NQR line leaves out the hyperfine field of that order, which would split it.", "The remaining notes are on the crystal's structure and ground state.", "A partly filled 5f shell has several states in r²SCAN, and a calculation can end in one that is up to 0.1 eV per atom above the lowest, with another gap and another ranking of the magnetic orders.", "r²SCAN puts the filled 5f levels of plutonium too high and the empty ones too low, so the real gap may be much wider than r²SCAN's.", "With spin–orbit coupling a gap in r²SCAN+rVV10 is usually too narrow, so it needn't be nearer the real one than the gap without.", "r²SCAN+rVV10 can choose the wrong magnetic order, or give one to a crystal that really has none."], "caution": "The crystal's structure or ground state is in some doubt; see the notes after the results.", "structure": {"cell": {"a": 7.31, "b": 12.71, "c": 7.649, "beta": 108.66}, "sites": [["K", "2a", 0, 0, 0], ["K", "4g", 0, 0.3329, 0], ["La", "4h", 0, 0.1666, 0.5], ["Pu", "2d", 0, 0.5, 0.5], ["S", "4i", 0.2441, 0, 0.7099], ["S", "8j", 0.2327, 0.3367, 0.7102]], "relaxed_in": "r²SCAN+rVV10", "starting_structure": "a calculated one from the Alexandria database"}, "values": {"sites": {"K1": {"Vzz_1e21_V_per_m2": -1.28, "asymmetry": 0.23, "isotope": "39K", "quadrupole_coupling_size_MHz": 1.87, "highest_NQR_line_MHz": 0.944}, "K2": {"Vzz_1e21_V_per_m2": -1.25, "asymmetry": 0.04, "isotope": "39K", "quadrupole_coupling_size_MHz": 1.83, "highest_NQR_line_MHz": 0.914}, "La": {"Vzz_1e21_V_per_m2": 6.31, "asymmetry": 0.04, "Vzz_axis": "at 58° to its shortest bond (to S)", "isotope": "139La", "quadrupole_coupling_size_MHz": 31.4, "highest_NQR_line_MHz": 6.73}, "Pu": {"Vzz_1e21_V_per_m2": null}, "S1": {"Vzz_1e21_V_per_m2": 0.93, "asymmetry": 0.29, "isotope": "33S", "quadrupole_coupling_size_MHz": 1.56, "highest_NQR_line_MHz": 0.789}, "S2": {"Vzz_1e21_V_per_m2": 0.79, "asymmetry": 0.19, "isotope": "33S", "quadrupole_coupling_size_MHz": 1.32, "highest_NQR_line_MHz": 0.663}}}, "ground_state": {"method": "r²SCAN+rVV10", "program": "dft", "energy_above_hull_meV_per_atom": 2, "magnetic_order": "ferromagnetic", "kind_of_order_is_decided_in_this_method": false}, "notes_on_the_results": {"notes": ["In 10²¹ V/m², Vzz comes out as +14.3 (asymmetry 0.03) at Pu. That isn't given as a value, since the f shell may be partly filled, and this calculation can't be relied on for which of its orbitals are filled.", "The remaining notes are on the crystal's structure and ground state.", "The ground state's moments on plutonium are the spins alone, without the orbital moments that spin–orbit coupling brings. The real moments on plutonium, and their order, may be quite different, or they may vanish.", "The magnetic order is undecided, since the lowest states are too close to rank with confidence. The spins lie 7.3 Å or more apart and hardly couple, so they would be paramagnetic at all but the lowest temperatures."]}, "run_times": {"this_property": ["r²SCAN+rVV10 single point with electric field gradients (12 atoms, 150 k-points, spin-polarised): 45 s on 16 vCPUs (Intel Xeon)."]}}